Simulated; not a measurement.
{"formula": "Cs2SrCaAs2", "space_group": "P-4m2", "property": "effective masses", "method": {"name": "r²SCAN+rVV10 without spin–orbit coupling or phonons, as the bare bands' conductivity masses, averaged over each edge's carriers at 300 K", "program": "The DFT code and BoltzTraP2 26.3.1", "known_error": "In our tests against HSE06 with spin–orbit coupling, r²SCAN's mean masses were 8% off for the electrons of 12 semiconductors and 13% off for the holes of nine, which were mostly too light."}, "notes": ["A carrier's mass is the harmonic mean over directions.", "The distance to the next band is the least at one k-point, among the states within 0.1 eV of the edge.", "Spin–orbit coupling splits a degenerate valence top, and can make the holes' density-of-states mass lighter.", "The remaining notes are on the crystal's structure and ground state.", "The gap in r²SCAN+rVV10 is typically 20 to 30% too narrow, by our tests."], "structure": {"cell": {"a": 5.291, "c": 8.228}, "sites": [["Cs", "2g", 0, 0.5, 0.3762], ["Sr", "1a", 0, 0, 0], ["Ca", "1b", 0.5, 0.5, 0], ["As", "2g", 0, 0.5, 0.8169]], "relaxed_in": "r²SCAN+rVV10", "starting_structure": "a calculated one from the Open Quantum Materials Database"}, "values": {"electron_mass_mₑ": 0.31, "electron_masses_by_direction_mₑ": {"in the ab plane": 0.28, "along c": 0.39}, "electron_density_of_states_mass_mₑ": 0.29, "effective_density_of_conduction_states_at_300_K_per_cm3": 4e+18, "conduction_bottom_at": "Γ", "distance_to_the_next_conduction_band_eV": 0.12, "hole_mass_mₑ": 1.4, "hole_masses_by_direction_mₑ": {"in the ab plane": 3.2, "along c": 0.67}, "hole_density_of_states_mass_mₑ": 3.2, "effective_density_of_valence_states_at_300_K_per_cm3": 1.5e+20, "valence_top_at": "M", "distance_to_the_next_valence_band_eV": 0.0}, "ground_state": {"method": "r²SCAN+rVV10", "program": "dft", "energy_above_hull_meV_per_atom": 12, "magnetic_order": "none"}, "notes_on_the_results": {"notes": ["Two bands meet at the valence top, to within 5 meV."]}, "run_times": {"this_property": ["r²SCAN+rVV10 single point with band energies, 2 runs (6 atoms, 36 k-points): 13 s (bands at 32 k-points) and 34 s (bands at 62 k-points) on 4 vCPUs (Intel Xeon).", "r²SCAN+rVV10 single point with band energies, 4 runs (6 atoms, 36 k-points): from 5 s (bands at 224 k-points) to 14 s (bands at 320 k-points) on 16 vCPUs, summing to 42 s.", "BoltzTraP2, band interpolation and Boltzmann transport (6 atoms, 6 bands, 430 irreducible k-points): 13 s on 4 vCPUs (Intel Xeon).", "Together these used 15 vCPU-minutes."]}}